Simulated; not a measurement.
{"property": "migration barrier of a dopant or an impurity", "host": "YOF", "host_structure": "rhombohedral", "guest": "He", "defect": "interstitial He", "charge": 0, "unpaired_electrons": 0, "choice_of_charge": "Only this charge was tried. It needn't be the stable one at a given Fermi level.", "definition": "The highest point of the lowest path that was found on which the guest can travel without end in at least one direction, counted from the defect's lowest form (a form is a relaxed local minimum), at a fixed charge and spin. As for diffusion in equilibrium, the path needn't pass through that form, though a guest that starts there has to get out of it first. The guest may take a host atom's site while that atom stays beside it (within 3.3 Å for the lowest form, unless the path has a lower one, and about 4.7 Å on the way, or 0.3 Å more in the larger cell). It leaves out the energy to form the defect, and any trapping at others.", "method": "Plane-wave PAW DFT in our DFT code, on the host's r²SCAN lattice, with the supercell fixed and all atoms free. Forms were relaxed from many starts and joined by climbing-image elastic bands, in r²SCAN at 420 eV, in 96 sites with one mean-value k-point. The search then went on from its low forms and hops in 288 sites with the Γ point. In all it took 46 relaxations and 15 bands in r²SCAN. r²SCAN's barrier is from single points on the deciding structures, at 520 eV with one mean-value k-point. HSE06's adds to each of those the change from r²SCAN to HSE06 in the 96-site cell, where both relaxed the forms and the bands. HSE06 had no search of its own. The barrier has no spin polarisation. Single points at 420 eV, with the searches' k-points, then tested the lowest form and the highest saddle against r²SCAN's triplet and, if that lay under 2.5 eV above, against a start with opposite spins. Warnings about magnetism can come from those. There is no zero-point, thermal, spin–orbit or added dispersion term.", "known_errors": "Against measured barriers of interstitials, r²SCAN missed 13 in covalent semiconductors, mostly silicon, by 0.11 eV on average (at worst 0.75 too low); 5 of H, Li and He in TiO₂, SnO₂ and In₂O₃ by 0.42 eV on average (at worst 1.15 too low); and 10 loosely measured ones, most in nitrides, by 0.43 eV on average (at worst 1.15 too low). HSE06 did about as well. None was of a halogen or in HfO₂, ZrO₂ or Al₂O₃, and a measured barrier can include trapping or be along a harder direction. The search can miss a lower form or path. A second one, with other random starts and twice the effort, moved 3 of 97 barriers by over 0.1 eV. VASP, on the same structures, came within 0.02 eV of 18 r²SCAN barriers of closed-shell defects in hosts with a gap, on average, and 0.11 at worst.", "migration_barrier_eV": {"r2SCAN": 1.81, "HSE06": 1.75}, "r2SCAN_barrier_is_for_travel": "within the (0 0 1) plane", "directions": {"about": "These are r²SCAN's as relaxed, and those by extent count from form A. Directions and planes are in the conventional cell, and stand for their equivalents, which together may span more dimensions than one path does. All but the lowest had a lighter search, and so are upper bounds.", "r2SCAN_barriers_by_extent_of_travel_eV": {"within the (0 0 1) plane": 1.82, "in all three dimensions": 1.92}}, "path": {"about": "Structures and energies here are r²SCAN's as relaxed, before the final single points, and energies count from form A. A letter stands for all of a form's copies by symmetry, and a hop may be taken either way. Up to five of the lowest forms are listed, with those on the path. Other atoms than those named may lie well off their sites.", "forms": {"A": {"r2SCAN_energy_eV": 0.0, "is": "He between the sites. Nearest to the guest are 6 F at 2.31 to 2.32 Å, 2 O at 2.33 Å and 6 Y at 2.80 to 2.82 Å."}, "B": {"r2SCAN_energy_eV": 0.2, "is": "He between the sites. Nearest to the guest are 6 O at 2.38 Å, 2 F at 2.46 Å and 6 Y at 2.62 to 2.63 Å."}}, "hops": [{"hop": 1, "between": ["A", "A"], "largest_moves": "He by 3.8 Å", "r2SCAN_energies_along_it_eV": [0.0, 0.23, 0.64, 1.27, 1.7, 1.82, 1.7, 1.27, 0.64, 0.23, 0.0], "is_the_highest": true}], "a_sequence_of_hops_that_repeats": [1], "at_the_highest_saddle": "Nearest to the guest are 2 F at 1.89 to 2.00 Å and 1 Y at 2.06 Å."}, "r2SCAN_as_relaxed_by_sites_in_the_supercell_eV": {"96": 1.79, "288": 1.82, "96, for the larger cell's form and saddle": 1.79}, "structures": {"about": "The cells are the host's r²SCAN ones. The atoms are those within 4.5 Å of the guest, in Å from it, as r²SCAN relaxed them. The saddle needn't lie beside the lowest form.", "space_group": "R-3m (166)", "conventional_cell_ang": [[3.796, 0.0, 0.0], [-1.898, 3.288, 0.0], [0.0, 0.0, 18.905]], "supercell_ang": [[15.185, 0.0, 0.0], [7.593, 13.151, 0.0], [0.0, 0.0, 18.905]], "lowest_form": ["He 0.00 0.00 0.00", "F -1.90 -1.10 0.69", "F -1.90 1.10 -0.70", "F 0.01 -2.21 -0.70", "F 0.01 2.21 0.69", "F 1.92 -1.10 0.69", "F 1.92 1.11 -0.69", "O 0.01 0.00 -2.33", "O 0.01 0.00 2.33", "Y -1.89 1.10 1.75", "Y -1.89 -1.10 -1.75", "Y 0.01 -2.20 1.75", "Y 0.01 2.20 -1.76", "Y 1.91 1.10 1.75", "Y 1.91 -1.10 -1.75", "F -3.79 2.19 0.69", "F -3.79 -2.19 -0.69", "O -3.79 0.00 2.30", "O -3.79 0.00 -2.30", "O -1.89 3.29 2.30", "O -1.89 -3.29 2.30", "O -1.89 -3.29 -2.30", "F 0.01 -4.38 0.69", "O -1.89 3.29 -2.30", "F 0.01 4.38 -0.69", "O 1.91 3.29 2.29", "O 1.91 -3.29 2.30", "O 1.91 -3.29 -2.30", "O 3.81 0.00 2.29", "O 1.91 3.29 -2.30", "F 3.81 -2.19 -0.69", "F 3.81 2.19 0.69", "O 3.81 0.00 -2.30"], "highest_saddle": ["He 0.00 0.00 0.00", "F 1.62 -0.94 0.23", "F -1.29 0.74 1.34", "Y -1.40 0.81 -1.27", "O -1.14 -1.40 -1.66", "O 0.65 1.69 -1.66", "Y 0.71 -0.41 2.38", "Y 0.75 -2.60 -1.16", "Y 2.62 0.65 -1.16", "F 0.59 -2.73 1.35", "F 2.66 0.85 1.35", "F -3.14 -0.34 -0.13", "F -1.27 2.89 -0.13", "O -1.21 -1.48 2.89", "O 0.67 1.79 2.89", "O 2.65 -1.53 -1.87", "O -1.29 0.74 -3.47", "F -1.23 -3.67 -0.14", "F 2.56 2.90 -0.14", "Y -3.12 -0.38 2.34", "Y -1.23 2.89 2.34", "O -3.23 1.86 -1.77", "O 2.58 -1.49 2.92", "Y -3.10 -2.57 -1.14", "Y 0.67 3.96 -1.14", "F -3.11 -2.55 1.27", "F 0.66 3.97 1.27", "O 0.67 -2.59 -3.44", "O 2.58 0.72 -3.44", "Y -1.20 -1.48 -3.98", "Y 0.68 1.78 -3.98", "F 2.59 -3.67 -0.11", "F 4.47 -0.40 -0.11"]}, "warnings_in_any_run_including_those_set_aside": {"cutoff_below_recommended": "The cutoff of 420 eV is below the recommended 700 eV.", "lost_moment": "An atom or the cell lost its initial magnetic moment."}, "run_times": ["a first look at one charge, with several r²SCAN relaxations side by side, in our DFT code (97 atoms): 217 s on 16 vCPUs (AMD EPYC).", "a stretch of the search, which is many r²SCAN relaxations and elastic bands, in our DFT code, 2 runs (97 to 289 atoms): 1,588 to 1,844 s each on 16 vCPUs (AMD EPYC).", "r²SCAN single point, in our DFT code, 2 runs (97 atoms): 31 s each on 16 vCPUs (AMD EPYC).", "r²SCAN single point, at the higher cutoff and on the finer mesh, in our DFT code, 3 runs (289 atoms): 111 to 117 s each on 16 vCPUs (AMD EPYC).", "relaxations in r²SCAN and then in HSE06, in our DFT code (97 atoms): 219 s on 16 vCPUs (AMD EPYC).", "elastic bands in r²SCAN and then in HSE06, with their ends' relaxations, in our DFT code, 2 runs (97 atoms): 899 to 962 s each on 16 vCPUs (AMD EPYC).", "HSE06 single point, in our DFT code (97 atoms): 228 s on 16 vCPUs (AMD EPYC).", "r²SCAN single points that test a closed shell against spin-polarised states, in our DFT code, 3 runs (97 to 289 atoms): 85 to 494 s each on 16 vCPUs (AMD EPYC)."]}